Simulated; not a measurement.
{"formula": "C6H12O2", "space_group": "P-1", "property": "point defect", "of": {"defect": "H vacancy", "site": ["H", "2i", 0.1287, 0.2196, 0.2031]}, "method": {"name": "r²SCAN+rVV10 supercell at one k-point, searched from several starting structures in PBEsol, corrected for its size, and set against HSE06's band edges", "program": "VASP 6.6.1, with our DFT code for the band edges and the permittivity, and pydefect 0.10.1 for the correction"}, "notes": ["The remaining notes are on the crystal's structure and ground state.", "In a crystal of molecules, the gap in r²SCAN+rVV10 was typically 35 to 45% narrower than by G₀W₀ in our tests."], "caution": "Some of these results are doubtful; see the notes after them.", "values": {"host_band_gap_eV": 7.12, "stable_charges": [1, 0, -1], "transition_levels": [{"charges": "+1/0", "above_valence_band_eV": 1.69, "below_conduction_band_eV": 5.43}, {"charges": "0/-1", "above_valence_band_eV": 6.41, "below_conduction_band_eV": 0.71}], "formation_energy_with_fermi_level_at_valence_band_top_eV": {"+1": 0.01, "0": 1.7, "-1": 8.11}, "formation_energy_with_fermi_level_in_mid_gap_eV": 1.7, "growth_for_these_energies": {"chemical_potentials_from_elements_at_0_K_eV": {"H": -0.32}, "in_equilibrium_with": ["the phases into which the crystal would decompose, in its place", "elemental C", "solid CH₄ from the Materials Project"]}, "unpaired_electrons": {"+1": 0, "0": 1, "-1": 0}, "capture_of_a_carrier": {"charge_before": 1, "captures": "electron", "zero_phonon_line_eV": 5.43, "relaxation_energy_eV": 0.78, "mean_phonon_energy_meV": 114, "huang_rhys_factor": null, "classical_barrier_to_nonradiative_capture_eV": 6.96, "emission_peak_if_radiative_eV": 4.65, "emission_width_at_300_K_eV": 0.71}}, "structure": {"cell": {"a": 4.697, "b": 7.407, "c": 9.674, "alpha": 100.47, "beta": 95.2, "gamma": 98.62}, "sites": [["C", "2i", 0.0385, 0.3184, 0.1473], ["C", "2i", 0.0726, 0.5388, 0.7459], ["C", "2i", 0.1604, 0.5754, 0.3672], ["C", "2i", 0.2009, 0.7831, 0.9696], ["C", "2i", 0.2587, 0.064, 0.6949], ["C", "2i", 0.4275, 0.1916, 0.617], ["H", "2i", 0.0715, 0.6615, 0.451], ["H", "2i", 0.1267, 0.8893, 0.0451], ["H", "2i", 0.0375, 0.0189, 0.6427], ["H", "2i", 0.1287, 0.2196, 0.2031], ["H", "2i", 0.1777, 0.4454, 0.8015], ["H", "2i", 0.2404, 0.61, 0.6933], ["H", "2i", 0.2183, 0.3886, 0.1014], ["H", "2i", 0.2626, 0.1288, 0.8057], ["H", "2i", 0.2816, 0.686, 0.0297], ["H", "2i", 0.2912, 0.487, 0.4146], ["H", "2i", 0.3842, 0.8516, 0.9255], ["H", "2i", 0.3632, 0.9411, 0.6905], ["O", "2i", 0.3467, 0.6984, 0.2997], ["O", "2i", 0.3732, 0.1954, 0.4923]], "relaxed_in": "r²SCAN+rVV10", "starting_structure": "a measured one from the Crystallography Open Database"}, "ground_state": {"method": "r²SCAN+rVV10", "program": "our DFT code", "energy_above_hull_meV_per_atom": 97, "magnetic_order": "none"}, "notes_on_the_results": {"notes": ["Charges from +3 to −1 were calculated, in a supercell of 120 atoms whose images lie 9.3 Å apart. There, at one mean-value k-point, away from Γ, VASP relaxed ten defect structures with PBEsol, and then, with r²SCAN+rVV10, the best at each charge that the defect held. A relaxation stops, often at its first step in the second functional, once it is predicted to gain under 4 meV more in the first or 8 meV in the second, and that gain is counted. One that runs out of steps may have up to 50 meV left. The size correction (after Kumagai and Oba) uses a static permittivity of 2.5 to 2.9 by axis. Of three sites it is on the one that is lowest at a charge of +1, by 0.35 and 0.93 eV in PBEsol. Its other charges were started only there, and on another site its levels may differ. Of the twelve sites that H has, only three were calculated.", "Aligned by the mean electrostatic potential, HSE06's valence-band top lies 0.86 eV below r²SCAN+rVV10's, and its conduction-band bottom 0.53 eV above r²SCAN+rVV10's, whose gap is 5.73 eV with the supercell's settings. Unless it is said below, a deep level stays put while those edges move, so its depth changes by that edge's shift.", "At a charge of +1, its nearest C (at first 1.10 Å away) moves about 0.6 Å outwards. At a charge of 0, with one unpaired electron and 72% of the atoms' spin on one C, its nearest C (at first 1.10 Å away) moves about 0.2 Å outwards. At a charge of −1, its nearest C (at first 1.10 Å away) moves by under 0.05 Å on average.", "By these energies the crystal can't form from H₂ and O₂ at 1000 K and 1 bar (−0.71 eV for H and −1.10 eV for O), so, of the growths that its competing phases allow, the one that needs the least of those gases is taken, whether or not it is the best. These energies put the crystal 97 meV per atom above its competing phases of other formulas, so it is taken as level with them, which narrows the chemical potentials' range or fixes them.", "At a charge of +1 the defect can capture an electron from the conduction-band bottom, which frees 5.43 eV. The atoms then move, by 3.7 amu^½ Å in mass-weighted distance, and give 0.78 eV to phonons, so the emission peaks at 4.65 eV. Of that relaxation, 0.10 eV is the correction for the cell's size, mostly for the ions' polarisation beyond it. The motion and its forces are only those within the cell. By the forces that set off that motion, the phonons' mean energy is 114 meV, and so the Huang–Rhys factor is 6.8. That makes the band 0.70 eV wide at half its height in the cold, and 0.71 eV at 300 K. The two states' parabolas cross 7.0 eV up, which is the classical barrier to capture without light. Any error in HSE06's gap passes into these energies. Stiff modes rule the phonons' mean energy, and far softer ones the atoms' motion, so that Huang–Rhys factor can't be trusted. The electron is taken from its band's edge, though by this method it first traps itself in this crystal, by 0.90 eV, which would lower the zero-phonon line by as much. In our tests in GaN, this method's emission peaks were 0.15 to 0.9 eV too low.", "No growth is in equilibrium with so unstable a crystal. Its own atoms' chemical potentials are on average 0.10 eV higher than those that are used, and one element's may be many times that, which would shift the formation energies, but not the levels.", "By this method, the last electron at a charge of −1 is bound hardly more deeply, if at all, than one that traps itself in the perfect crystal, which gains 0.90 eV with its self-interaction avoided. So it may belong or pass to the host, and that charge may not be stable. HSE06 often makes so wide a gap too narrow, by a few tenths of an eV or, in the widest, by over 2 eV, so levels may lie further from one edge or both than is given, and one just inside the true gap may be missed. The edges' error also passes into the formation energies of charged states, and of those with a shallow or localised carrier.", "The remaining notes are on the crystal's structure and ground state.", "Its volume ends 8% smaller than in the measured structure from which it began. The calculation leaves out thermal and zero-point expansion.", "Another structure of this formula, a measured one (COD 4502413) in space group P2_1/c, made of separate C₆H₁₂O₂ molecules whose atoms are bonded differently, lies 6 meV per atom below the crystal."], "on_the_method": {"known_error": "This sort of defect wasn't checked systematically, but donors' levels deeper than 0.1 eV were 0.4 eV from measured ones on average, and anion vacancies' 0.6 eV; formation energies were 0.5 eV off for Schottky and Frenkel pairs, nearly all in halides, and a like calculation of neutral oxygen vacancies was 0.8 eV off."}}, "run_times": {"this_property": ["Our DFT code, r²SCAN single point, 2 runs (40 atoms): 5 s (30 k-points) and 6 s (140 k-points) on 16 vCPUs (AMD EPYC).", "Our DFT code, r²SCAN single point with band energies, 3 runs (40 atoms): from 8 s (30 k-points, bands at 138 k-points) to 11 s (72 k-points, bands at 4 k-points) on 16 vCPUs, summing to 27 s.", "Our DFT code, HSE06 single point with band energies (40 atoms, 20 k-points, bands at 4 k-points): 3.4 min on 16 vCPUs (Intel Xeon).", "Our DFT code, r²SCAN DFPT Γ-point phonons, permittivity and Born charges with their ground state (40 atoms, 30 k-points, further k-points of its own for the field's response): 73 s on 16 vCPUs (Intel Xeon).", "pydefect, finite-size charge corrections, 10 runs: 2 to 3 s each on 4 vCPUs (Intel Xeon), summing to 21 s.", "Its runs, timed or not, include those on the perfect crystal, and any on an element, but not those behind its hull of competing phases."]}}